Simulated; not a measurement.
{"formula": "BaScO2F", "space_group": "P4/mmm", "property": "dielectric response", "method": {"name": "r²SCAN perturbation theory, at 0 K", "program": "dft", "known_error": "In our tests against measurements, in r²SCAN, electronic permittivities under 5, in transition metals' compounds, were typically 10% off (4 crystals), and static ones over 40 were from 6 to 130% too high, the largest worst (8, mostly measured at room temperature)."}, "notes": ["The indices and the reflectance, at normal incidence, hold well below the gap and above the vibrations, and the polarisability is by Clausius and Mossotti's relation. A single permittivity is a mean over directions, and the single index and the reflectance follow from the mean electronic permittivity. The principal indices are listed lowest first, and the birefringence is their spread.", "Tensors have x along a and y in the plane of a and b, and a Born tensor is that of the atom at its site's listed position, with a row for each direction of the field.", "The listed frequencies are harmonic, at Γ and transverse, with each degenerate set given once. Stability away from Γ wasn't calculated.", "The remaining notes are on the crystal's structure and ground state.", "The gap in r²SCAN is typically 20 to 30% too narrow, by our tests."], "values": {"static_permittivity": 60.6, "electronic_permittivity": 3.87, "ionic_permittivity": 56.7, "refractive_index": 1.97, "principal_refractive_indices": [1.888, 2.004, 2.004], "birefringence": 0.116, "reflectance_below_the_gap": 0.106, "electronic_polarisability_Å3_per_formula_unit": 8.41, "static_permittivity_tensor": [[29.5, 0, 0], [0, 29.5, 0], [0, 0, 123]], "electronic_permittivity_tensor": [[4.02, 0, 0], [0, 4.02, 0], [0, 0, 3.56]], "born_charges_e": [{"site": "Ba", "mean": 2.71, "tensor": [[2.5, 0, 0], [0, 2.5, 0], [0, 0, 3.12]]}, {"site": "Sc", "mean": 4.12, "tensor": [[4.72, 0, 0], [0, 4.72, 0], [0, 0, 2.94]]}, {"site": "O", "mean": -2.67, "tensor": [[-3.9, 0, 0], [0, -2.13, 0], [0, 0, -1.99]]}, {"site": "F", "mean": -1.49, "tensor": [[-1.19, 0, 0], [0, -1.19, 0], [0, 0, -2.09]]}], "infrared_active_frequencies_cm-1": [47, 129, 196, 249, 287, 458, 500], "permittivity_that_each_adds": [38.5, 8.03, 0.52, 7.31, 1.03, 1.12, 0.22], "other_optical_frequencies_cm-1": [111], "highest_polar_longitudinal_frequency_cm-1": 655}, "structure": {"cell": {"a": 4.164, "c": 4.161}, "sites": [["Ba", "1a", 0, 0, 0], ["Sc", "1d", 0.5, 0.5, 0.5], ["O", "2e", 0, 0.5, 0.5], ["F", "1c", 0.5, 0.5, 0]], "relaxed_in": "r²SCAN", "starting_structure": "a calculated one from the Alexandria database"}, "ground_state": {"method": "r²SCAN", "program": "dft", "energy_above_hull_meV_per_atom": 75, "magnetic_order": "none"}, "notes_on_the_results": {"notes": ["Of the 56.7 that the ions add to the mean permittivity, 38.5 comes from the vibration at 47 cm⁻¹ (kinetic energy 41% O, 38% Ba and 12% Sc), 8.03 from that at 129 cm⁻¹ (39% Ba, 27% O, 23% F and 12% Sc) and 7.31 from that at 249 cm⁻¹ (50% Sc and 48% O). The polar vibrations' mean frequency, weighted by what each adds and taken over inverse squares, is 56 cm⁻¹.", "The lowest optical vibration's kinetic energy is 41% O, 38% Ba and 12% Sc, and the highest one's 78% F and 19% Sc.", "The structure's symmetry forbids piezoelectricity."]}, "run_times": {"this_property": ["r²SCAN DFPT Γ-point phonons, permittivity and Born charges with their ground state (5 atoms, 128 k-points, further k-points of its own for the field's response): 22 s on 4 vCPUs (AMD EPYC)."]}}